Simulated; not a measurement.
{"formula": "Cu2CdSiSe2S2", "space_group": "C2", "property": "spin–orbit splittings at the band edges", "method": {"name": "r²SCAN with spin–orbit coupling", "program": "dft", "known_error": "In our tests on 11 semiconductors with no atom heavier than tellurium, r²SCAN's split-off energies were typically 5% under the measured ones (in Carrier and Wei, arXiv:cond-mat/0403409), while its gaps are usually too narrow, and its spin splittings have had only one test against measurement (Sakano et al., arXiv:1205.3005)."}, "notes": ["The bands, and so the gap, were made self-consistent with spin–orbit coupling, with no atom moved.", "The remaining notes are on the crystal's structure and ground state.", "r²SCAN puts Cu's and Ag's filled d levels too high, so such a compound's gap is typically 0.6 to 1.1 eV too narrow, and can close."], "caution": "Some of these results are doubtful; see the notes after them.", "structure": {"cell": {"a": 11.878, "b": 5.59, "c": 5.598, "beta": 117.18}, "sites": [["Cu", "4c", 0.2503, 0, 0.2791], ["Cd", "2a", 0, 0.497, 0], ["Si", "2b", 0, 0.018, 0.5], ["Se", "4c", 0.1342, 0.7866, 0.8547], ["S", "4c", 0.1269, 0.2277, 0.4059]], "relaxed_in": "r²SCAN", "starting_structure": "a calculated one from the Open Quantum Materials Database"}, "values": {"r²SCAN_gap_without_the_coupling_eV": 1.07, "r²SCAN_gap_with_the_coupling_eV": 1.06, "valence_top_at": "Γ", "conduction_bottom_at": "Γ", "valence_spin_splitting_meV": 1, "valence_spin_splitting_coefficient_α_eV_Å": 0.11, "conduction_spin_splitting_meV": 0, "conduction_spin_splitting_coefficient_α_eV_Å": 0.06}, "ground_state": {"method": "r²SCAN", "program": "dft", "energy_above_hull_meV_per_atom": 12, "magnetic_order": "none"}, "notes_on_the_results": {"notes": ["r²SCAN's gap with the coupling, 1.06 eV, is well under HSE06's with spin–orbit coupling, 1.86, which can make the spin splittings many times too large.", "Without the coupling, the valence edge at Γ has three levels within 118 meV. With it, the second pair of levels there lies 35 meV lower than the first, and the third 128 meV lower. The closest fit to one threefold level has a split-off energy of 39 meV. That doesn't count as a value, since unrelated levels can fit so small an energy by chance.", "Without the coupling, the conduction edge isn't a threefold level that lies clear of the other bands, so it gets no split-off energy.", "Spins at the valence edge: the band's two branches lie 1.1 meV apart. The edge lies 0.011 Å⁻¹ from Γ, where time reversal makes them meet, and under 1 meV higher than the band there. Near Γ they part by 2αk, with a linear coefficient α of 0.11 eV Å along [1 0 3] and next to nothing across it. The spins keep mostly to one axis, along [1 0 −2]. Their component along it makes up 91% of their squared length, with each direction of k weighted by its splitting squared. But the spin–orbit field that splits the branches keeps less to one axis than the spins do, since they follow it more fully along some axes than along others. The field's share, which is the largest α² over the sum of α² along α's three principal axes, is 79%, and counts as the overall share.", "Spins at the conduction edge: the band's two branches lie within 1 meV of each other. Near Γ they part by 2αk, with a linear coefficient α of 0.06 eV Å across [1 0 1] and next to nothing along it. The spins turn the opposite way to k as k goes round the point, in Dresselhaus's pattern. Their component along any one axis makes up at most 53% of their squared length, with each direction of k weighted by its splitting squared."]}, "run_times": {"this_property": ["r²SCAN+SOC single point with band energies (8 atoms, 60 k-points, with a search for the band edges): 70 s on 16 vCPUs (AMD EPYC)."]}}